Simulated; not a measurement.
{"formula": "HgAu2Te2", "space_group": "C2/m", "property": "effective masses", "method": {"name": "r²SCAN+rVV10 without spin–orbit coupling or phonons, as the bare bands' conductivity masses, averaged over each edge's carriers at 300 K", "program": "The DFT code and BoltzTraP2 26.3.1"}, "notes": ["A carrier's mass is the harmonic mean over directions.", "The distance to the next band is the least at one k-point, among the states within 0.1 eV of the edge.", "Coordinates of k are in the reciprocal axes of the conventional cell.", "The remaining notes are on the crystal's structure and ground state.", "Without spin–orbit coupling, a narrow gap in r²SCAN+rVV10 of a compound of Sb, Te, Hg or Tl can be too wide as well as too narrow."], "caution": "Some of these results are doubtful; see the notes after them.", "structure": {"cell": {"a": 8.704, "b": 7.736, "c": 4.703, "beta": 114.1}, "sites": [["Hg", "2a", 0, 0, 0], ["Au", "4f", 0.25, 0.25, 0.5], ["Te", "4i", 0.2878, 0, 0.8951]], "relaxed_in": "r²SCAN+rVV10", "starting_structure": "a calculated one from the Alexandria database"}, "values": {"electron_mass_mₑ": 0.1, "electron_masses_by_direction_mₑ": {"at 12° from a": 0.036, "along b": 1.1, "at 12° from the normal to the ab plane": 1.1}, "electron_density_of_states_mass_mₑ": 0.32, "effective_density_of_conduction_states_at_300_K_per_cm3": 4.5e+18, "conduction_bottom_at": "zone-boundary point k = (0, 0, 0.5)", "distance_to_the_next_conduction_band_eV": 1.84, "hole_mass_mₑ": 0.16, "hole_masses_by_direction_mₑ": {"along a": 0.057, "normal to the ab plane": 1.1, "along b": 1.4}, "hole_density_of_states_mass_mₑ": 0.42, "effective_density_of_valence_states_at_300_K_per_cm3": 6.9e+18, "valence_top_at": "zone-boundary point k = (1, 0, 0)", "distance_to_the_next_valence_band_eV": 0.85}, "ground_state": {"method": "r²SCAN+rVV10", "program": "dft", "energy_above_hull_meV_per_atom": 69, "magnetic_order": "none"}, "notes_on_the_results": {"notes": ["The gap of these bands, 0.11 eV, is well under HSE06's with spin–orbit coupling, 0.44, so a light band's mass is probably too light.", "The remaining notes are on the crystal's structure and ground state.", "The crystal's relaxation moved far from the starting structure.", "The crystal's strongest bonds, judged by their lengths, formed layers before its relaxation, and now form a three-dimensional network."], "on_the_method": {"known_error": "These bands' gap is far from HSE06's, which our tests don't cover, and a light band's mass can then be off by a factor of two or more."}}, "run_times": {"this_property": ["r²SCAN+rVV10 single point with band energies (5 atoms, 175 k-points, bands at 115 k-points): 16 s on 4 vCPUs (Intel Xeon).", "r²SCAN+rVV10 single point with band energies, 4 runs (5 atoms, 175 k-points): from 9 s to 19 s (both of those: bands at 320 k-points) on 16 vCPUs (Intel Xeon), summing to 51 s.", "BoltzTraP2, band interpolation and Boltzmann transport (5 atoms, 2 bands, 618 irreducible k-points): 7 s on 4 vCPUs (AMD EPYC).", "Together these used 15 vCPU-minutes."]}}